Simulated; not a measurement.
{"formula": "Y3Ir2Ge3", "space_group": "Cmcm", "property": "electric field gradients and quadrupole couplings", "method": {"name": "r²SCAN", "program": "dft", "known_error": "These runs use's own PAW data, which differ from the ground state's."}, "notes": ["The gradients are for atoms at rest. Vzz is the tensor's principal value of largest size. A coupling is the size of eQVzz/h, for the isotope's tabulated quadrupole moment Q (Stone, IAEA, INDC(NDS)-0833, 2021). A site's number counts its element's sites in the structure's order.", "Spin–orbit coupling is left out, which can move the gradients at and beside Ir. In our tests it moved some heavy elements' by next to nothing, and Bi's in Bi₂Se₃ by over half."], "caution": "Some of these results are doubtful; see the notes after them.", "structure": {"cell": {"a": 4.296, "b": 10.48, "c": 14.302}, "sites": [["Y", "4c", 0, 0.1409, 0.25], ["Y", "8f", 0, 0.415, 0.1099], ["Ir", "8f", 0, 0.2998, 0.6019], ["Ge", "4c", 0, 0.8411, 0.25], ["Ge", "8f", 0, 0.1254, 0.0355]], "relaxed_in": "r²SCAN", "starting_structure": "a calculated one from the Materials Cloud three-dimensional crystals database, as copied in the data set Massive Atomic Diversity"}, "values": {"sites": {"Y1": {"Vzz_1e21_V_per_m2": 5.97, "asymmetry": 0.32}, "Y2": {"Vzz_1e21_V_per_m2": -5.02, "asymmetry": 0.05}, "Ir": {"Vzz_1e21_V_per_m2": 25.9, "asymmetry": 0.09, "Vzz_axis": "towards a neighbouring Ge", "isotope": "191Ir", "quadrupole_coupling_size_MHz": 510, "highest_NQR_line_MHz": 256}, "Ge1": {"Vzz_1e21_V_per_m2": 2.6, "asymmetry": 0.23, "isotope": "73Ge", "quadrupole_coupling_size_MHz": 12.3, "highest_NQR_line_MHz": 2.05}, "Ge2": {"Vzz_1e21_V_per_m2": 10.7, "asymmetry": 0.9, "isotope": "73Ge", "quadrupole_coupling_size_MHz": 50.9, "highest_NQR_line_MHz": 7.91}}}, "ground_state": {"method": "r²SCAN", "program": "dft", "energy_above_hull_meV_per_atom": 0, "magnetic_order": "none"}, "notes_on_the_results": {"notes": ["Among the atoms of Ir, Vzz lies along 2 different directions.", "By Löwdin's projections in the DFT code, Ir's d orbitals hold 8.10 electrons, and dxy + dx²−y² − (dxz + dyz)/2 − dz² is −0.03, with z along the axis of Vzz. These counts move charge from anions to cations, so they compare only between sites with like neighbours, and to about 0.03 electron. A positive imbalance makes Vzz more positive, but uneven p orbitals, which aren't counted, often outweigh it.", "The gradient at Ir is less sure than the known error says.", "At Y1, Y2, Ge1 and Ge2, a coarser mesh of k-points may change the gradient by up to a quarter, or by 0.04 × 10²¹ V/m² where it is small.", "Where the asymmetry is near 1, Vzz's sign and axis say little."]}, "run_times": {"this_property": ["r²SCAN single point with electric field gradients (16 atoms, 648 k-points): 1.7 min on 4 vCPUs (Intel Xeon).", "r²SCAN single point with electric field gradients on a coarser k-mesh as a check (16 atoms, 288 k-points): 86 s on 4 vCPUs (Intel Xeon).", "r²SCAN single point (16 atoms, 288 k-points): 18 s on 16 vCPUs (AMD EPYC).", "Together these used 17 vCPU-minutes."]}}